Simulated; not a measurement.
{"formula": "Ni5MnO4(BO3)2", "space_group": "Pmc2_1", "property": "orbital make-up of the electronic states", "method": {"name": "r²SCAN+U (U = 2.4 eV on Ni and 1.7 eV on Mn), with Löwdin's projections of the states", "program": "our DFT code", "known_error": "In our tests on eleven compounds of Cr to Ni, VASP's U, which acts on other orbitals than our DFT code's, gave the d states 1 to 9 points more of the valence edge, in one made the lowest empty state another band's, and moved the d states' centre up by up to 0.4 eV and the anion's p down by up to 0.6 in the five where those were compared, while another choice of orbitals often changes a share by 10 to 60% of itself."}, "notes": ["Our DFT code projects the states on free atoms' orbitals, made orthogonal by Löwdin's method, and our own script averages over energy, so counts and shares are approximate.", "A shell's centre is the mean energy of the middle 80% of its filled states, over all its element's atoms, and its marks are the means around their 10% and 90% points. Its count includes its share of the bonds, so a formally empty shell has one too.", "What a shell has below the lowest energy that is counted, as in the 2s bands of N, O and F, is left out, so its count can be short.", "Energies are from the Fermi level, and states are counted down to −12 eV. A shell may have gaps between its marks, so its centre is a mean and needn't be a level. Weight in a distant band can pull a mark far out, and the centre too.", "The U lowers the filled states of the shell that it acts on and raises the empty ones, so these figures depend on its size.", "Densities of states are of both spins, and are converged to about 5%, except beside narrow peaks and in dips. Those at the Fermi level are averaged over about 0.1 eV, so beside a steep edge they take in its tail.", "The rest of the states lies in shells that aren't named, such as most elements' outer s, or in no orbital, as between the atoms. Most metals' empty p shells aren't projected on, so their neighbours' counts and shares take in part of that weight.", "The remaining notes are on the crystal's structure and ground state.", "r²SCAN+U can choose the wrong magnetic order, or give one to a crystal that really has none."], "caution": "The crystal's structure or ground state is in some doubt; see the notes after the results.", "structure": {"cell": {"a": 2.959, "b": 9.141, "c": 12.315}, "sites": [["Ni", "2a", 0, 0.2441, 0], ["Ni", "2a", 0, 0.2456, 0.2782], ["Ni", "2a", 0, 0.2477, 0.5613], ["Ni", "2b", 0.5, 0.0093, 0.1656], ["Ni", "2b", 0.5, 0.2451, 0.779], ["Mn", "2b", 0.5, 0.4911, 0.3946], ["B", "2b", 0.5, 0.0265, 0.419], ["B", "2b", 0.5, 0.4761, 0.1412], ["O", "2a", 0, 0.1349, 0.7013], ["O", "2a", 0, 0.141, 0.137], ["O", "2a", 0, 0.3621, 0.4228], ["O", "2a", 0, 0.3702, 0.8591], ["O", "2b", 0.5, 0.1016, 0.3224], ["O", "2b", 0.5, 0.1009, 0.5158], ["O", "2b", 0.5, 0.1255, 0.9198], ["O", "2b", 0.5, 0.3741, 0.6398], ["O", "2b", 0.5, 0.399, 0.0446], ["O", "2b", 0.5, 0.3991, 0.2375]], "relaxed_in": "r²SCAN+U (U = 2.4 eV on Ni and 1.7 eV on Mn)", "starting_structure": "a calculated one from the Materials Project"}, "values": {"filled_shells": {"Ni 3d": {"electrons_per_atom": 8.2, "centre_eV": -3.4, "lower_mark_eV": -6.1, "upper_mark_eV": -1.7}, "Mn 3d": {"electrons_per_atom": 4.9, "centre_eV": -4.59, "lower_mark_eV": -7.0, "upper_mark_eV": -1.9}, "B 2p": {"electrons_per_atom": 1.0, "centre_eV": -6.15, "lower_mark_eV": -7.6, "upper_mark_eV": -3.1}, "O 2p": {"electrons_per_atom": 5.1, "centre_eV": -4.39, "lower_mark_eV": -7.5, "upper_mark_eV": -1.5}}, "states_at_the_fermi_level_per_eV_per_atom": 0.19, "mean_states_per_eV_per_atom_in_ranges_from_the_fermi_level": {"−1.5 to 0 eV": 0.29, "−0.3 to 0 eV": 0.12, "0 to 0.3 eV": 0.14, "0 to 1.5 eV": 0.069}, "shares_at_the_fermi_level_percent": {"O 2p": 58, "Ni 3d": 22, "Mn 3d": 15, "the rest": 4}, "states_at_the_fermi_level_per_eV_per_atom_of_its_element": {"Ni 3d": 0.15, "Mn 3d": 0.52, "B 2p": 0.005, "O 2p": 0.2}}, "ground_state": {"method": "r²SCAN+U", "program": "our DFT code", "energy_above_hull_meV_per_atom": 3, "magnetic_order": "ferrimagnetic", "kind_of_order_is_decided_in_this_method": false}, "notes_on_the_results": {"notes": ["Within 1.5 eV of the Fermi level the density of states, per eV and atom and averaged over about 0.1 eV, is highest (0.62) at the lower end of that range. Within 1.5 eV of the Fermi level it is lowest (0.018) at +0.65 eV.", "The remaining notes are on the crystal's structure and ground state.", "The magnetic order is undecided, since the lowest states are too close to rank with confidence.", "The electrons with a U may settle in several states, and this is the lowest that a search found in this cell.", "The ground state's Fermi level lies about 1.7 eV below a gap of about 0.7 eV, with 4 holes between them for every 36 atoms.", "The crystal comes out as a metal with its U, which suits insulators: a U favours moments, and an order of charges or orbitals that would open a gap can be missed."]}, "run_times": {"this_property": ["Our DFT code, r²SCAN+U single point with density of states (36 atoms, 144 k-points, 1,056-point k-mesh for the density of states, spin-polarised): 9.7 min on 16 vCPUs (AMD EPYC)."]}}